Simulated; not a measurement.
{"material": "Mg₅Ga₂ on β-Ga₂O₃(001)", "family": "contacts to zinc oxide and gallium oxide", "design": {"semiconductor": "beta-Ga2O3", "face": "(001)", "contact": "Mg5Ga2"}, "name": "Mg₅Ga₂ on β-Ga₂O₃(001)", "semiconductor": "beta-Ga2O3", "semiconductor_face": "(001)", "contact": "Mg5Ga2", "contact_structure": "relaxed from COD 1522852", "contact_space_group": "Ibam", "spin": "none, so any magnetic order is left out", "terminating_element": null, "segregated_element": null, "method": "Periodic cells of alternating semiconductor and contact, each with two interfaces and its own orientation of the contact, which takes the strain. The learned potential PET-MAD chose each cell's endings and arrangement. The DFT code then relaxed all but the semiconductor's middle in r²SCAN (PAW, 480 eV). That build's own runs of the bulk crystals set its energies and levels against tables of the crystals' lattices, energies of formation and HSE06 band edges. Those tables and the comparison with measurements were made beforehand, with older builds of the DFT code. The potential searched cells 1 and 3 twice, on slabs with 6 and with 12 Å of the contact, and the first structure was kept unless the second was over 0.02 J/m² lower by that potential. A barrier joins r²SCAN's Fermi level to the bulk's HSE06 band edges through the electrostatic potential in that middle. It and the interface energy are means of the cell's two interfaces. The interface energy is against the bulk semiconductor and the strained contact, whose strain energy is the learned potential's, at the chemical potentials given, which are in the middle of any range that is left free, and against the pure element for any added atoms. That with no reservoir has each cell at the potentials that favour it least, of those that the two crystals allow. A relaxation has settled once its forces are under 0.12 eV/Å and the next step promises under 0.03 eV, or once they are under 0.35 eV/Å and two steps have gained under 0.03 eV.", "check_against_measurements": {"summary": "This method failed its comparison with measurements on such contacts. Against published electron barriers of 28 contacts on ZnO and β-Ga₂O₃, it was 0.57 eV off (root mean square), and 0.28 eV too low on average. The difference between two contacts was 0.75 eV off, which is worse than the 0.25 eV of predicting none, as it makes barriers vary with the metal far more than measured ones do. Compounds and interface energies are unchecked. That comparison came before the search was made to favour stoichiometric faces, and a rerun of most of its cases was still worse than predicting none. The calculated gaps of ZnO and β-Ga₂O₃ are only 2.50 and 4.19 eV, against a measured 3.35 (as quoted in Allen's thesis, University of Canterbury, 2008) and 4.88 (as quoted by Mock et al., Physical Review B 96, 245205, 2017), so hole barriers are probably too low. So these values are this method's, and aren't known to be a real contact's.", "properties": {}}, "notes": ["every interface is clean and at 0 K; the search lets the outer 3 to 4 Å of each crystal mix, which for a reactive metal can take up most or all of the contact, as that may be only 11 Å thick", "the search is short and can miss the lowest arrangement, and the barriers have no image lowering or band bending", "the k-mesh is shifted to leave out the zone's centre, so states at a band's very edge aren't sampled; a negative barrier means that the Fermi level lies in the band, and its size is rough", "in choosing the cells, any more or less O than a stoichiometric face has was priced at whichever end of the semiconductor's range of chemical potentials favours it least"], "caution": "Some of these results are doubtful; see the notes after them.", "electron_barrier_eV": -0.18, "hole_barrier_eV": 4.37, "hse06_band_gap_eV": 4.19, "interface_energy_J_per_m2": -1.8, "interface_energy_with_no_reservoir_J_per_m2": -1.54, "values_are": "means over the cells", "cells_without_a_result": 0, "barrier_standard_error_eV": 0.16, "barrier_standard_error_is": "from the 0.27 eV by which such a contact's cells usually scatter", "chemical_potentials_against_the_elements_eV": {"Ga": -0.25, "O": -3.31, "Mg": -0.1}, "cells": [{"contact_face": "(130)", "contact_strains_percent": [5.5, -5.2], "area_angstrom2": 74.5, "formula": "Ga76Mg31O108", "electron_barrier_eV": -0.11, "hole_barrier_eV": 4.3, "interface_energy_J_per_m2": -1.86, "rough_electron_barriers_at_the_semiconductors_upper_and_lower_faces_from_the_field_in_its_middle_eV": [-0.16, -0.06], "k_mesh": [4, 2, 1], "largest_force_eV_per_angstrom": 0.071, "relaxation_settled": true, "thickest_mixed_layer_angstrom": 2.2, "contact_atoms": 43, "contact_atoms_over_3.6_angstrom_from_the_semiconductors": 18, "structure_from_the_learned_potential": {"lattice_angstrom": [[1.519, 6.128, 0.0], [-12.153, 0.0, 0.0], [5.426, 2.88, 35.066]], "species": ["Ga", "Mg", "Mg", "Mg", "Ga", "Ga", "O", "O", "Mg", "Mg", "Mg", "Mg", "Mg", "Mg", "Mg", "O", "O", "O", "O", "O", "O", "O", "O", "Ga", "O", "O", "Ga", "O", "Ga", "Ga", "O", "Ga", "Ga", "Ga", "Ga", "O", "O", "O", "O", "O", "O", "O", "O", "Ga", "Ga", "Ga", "Ga", "O", "O", "O", "O", "Ga", "Ga", "Ga", "Ga", "O", "O", "O", "O", "O", "O", "O", "O", "Ga", "Ga", "Ga", "Ga", "O", "O", "O", "O", "Ga", "Ga", "Ga", "Ga", "O", "O", "O", "O", "O", "O", "O", "O", "Ga", "Ga", "Ga", "Ga", "O", "O", "O", "O", "Ga", "Ga", "Ga", "Ga", "O", "O", "O", "O", "O", "O", "O", "O", "Ga", "Ga", "Ga", "Ga", "O", "O", "O", "O", "Ga", "Ga", "Ga", "Ga", "O", "O", "O", "O", "O", "O", "O", "O", "Ga", "Ga", "Ga", "Ga", "O", "O", "O", "O", "Ga", "Ga", "Ga", "Ga", "O", "O", "O", "O", "O", "O", "O", "O", "Ga", "Ga", "Ga", "Ga", "O", "O", "O", "O", "Ga", "Ga", "Ga", "Ga", "O", "O", "O", "O", "O", "O", "O", "O", "Ga", "Ga", "Ga", "Ga", "O", "O", "O", "O", "Ga", "Ga", "Ga", "Ga", "O", "O", "O", "O", "Mg", "O", "O", "O", "O", "Mg", "Mg", "Mg", "Mg", "Mg", "Mg", "O", "Ga", "O", "Ga", "Ga", "Mg", "Mg", "Ga", "Mg", "Ga", "Mg", "Mg", "Ga", "Mg", "Mg", "Ga", "Mg", "Mg", "Mg", "Ga", "Mg", "Mg", "Mg", "Mg", "Ga"], "cartesian_positions_angstrom": [[-8.827, 3.701, -15.365], [1.015, 3.117, -14.233], [0.213, 0.178, -14.842], [-8.687, 0.795, -14.907], [-5.701, 0.491, -14.228], [-3.102, 1.133, -14.01], [-11.71, 1.447, -13.307], [-9.167, 0.122, -13.18], [-3.109, 4.975, -12.226], [-8.935, 4.862, -12.455], [-1.153, 1.833, -12.214], [-6.147, 5.279, -12.3], [-0.104, 5.047, -12.29], [-5.992, 2.34, -12.256], [-10.082, 1.461, -12.083], [-7.453, 3.703, -11.911], [-4.696, 3.863, -11.862], [-1.537, 3.804, -11.811], [-10.644, 3.832, -12.052], [-1.48, 0.245, -10.861], [-4.558, 0.05, -10.697], [-10.626, 0.013, -10.785], [-7.586, 0.14, -10.656], [-7.656, 3.264, -10.121], [-9.234, 2.273, -10.203], [-6.073, 2.281, -10.075], [-4.564, 3.371, -10.066], [-0.013, 2.322, -10.122], [-1.549, 3.374, -9.982], [-10.684, 3.439, -10.19], [-3.052, 2.348, -9.903], [-3.048, 0.446, -9.59], [0.025, 0.414, -9.577], [-9.108, 0.336, -9.524], [-6.066, 0.38, -9.535], [-1.475, 4.734, -8.806], [-7.634, 4.593, -8.851], [-10.664, 4.686, -8.882], [-4.565, 4.664, -8.779], [-1.493, 0.638, -8.187], [-10.632, 0.597, -8.178], [-4.564, 0.623, -8.127], [-7.632, 0.597, -8.12], [-9.112, 4.827, -7.411], [0.0, 4.877, -7.4], [-6.076, 4.838, -7.385], [-3.04, 4.89, -7.364], [-0.0, 2.93, -7.24], [-6.082, 2.912, -7.206], [-9.125, 2.901, -7.252], [-3.026, 2.956, -7.167], [-4.548, 1.957, -6.806], [-1.515, 1.946, -6.818], [-10.644, 1.933, -6.83], [-7.602, 1.934, -6.805], [-4.568, 5.221, -6.261], [-1.505, 5.232, -6.264], [-10.625, 5.192, -6.291], [-7.606, 5.189, -6.283], [-7.603, 1.49, -5.05], [-4.556, 1.492, -5.051], [-1.513, 1.485, -5.062], [-10.636, 1.492, -5.067], [-4.557, 4.751, -4.484], [-1.519, 4.751, -4.484], [-10.634, 4.751, -4.484], [-7.596, 4.751, -4.484], [-6.076, 3.757, -4.196], [-3.038, 3.757, -4.196], [0.0, 3.757, -4.196], [-9.115, 3.757, -4.196], [-6.076, 1.848, -3.866], [-3.038, 1.848, -3.866], [0.0, 1.848, -3.866], [-9.115, 1.848, -3.866], [-4.557, 6.085, -3.178], [-1.519, 6.085, -3.178], [-10.634, 6.085, -3.178], [-7.596, 6.085, -3.178], [-7.596, 2.013, -2.462], [-4.557, 2.013, -2.462], [-1.519, 2.013, -2.462], [-10.634, 2.013, -2.462], [-7.596, 0.123, -1.775], [-4.557, 0.123, -1.775], [-1.519, 0.123, -1.775], [-10.634, 0.123, -1.775], [-6.076, 4.341, -1.445], [-3.038, 4.341, -1.445], [0.0, 4.341, -1.445], [-9.115, 4.341, -1.445], [-7.596, 3.348, -1.156], [-4.557, 3.348, -1.156], [-1.519, 3.348, -1.156], [-10.634, 3.348, -1.156], [-6.076, 0.476, -0.616], [-3.038, 0.476, -0.616], [0.0, 0.476, -0.616], [-9.115, 0.476, -0.616], [-7.596, 2.88, 0.616], [-4.557, 2.88, 0.616], [-1.519, 2.88, 0.616], [-10.634, 2.88, 0.616], [-6.076, 0.008, 1.156], [-3.038, 0.008, 1.156], [0.0, 0.008, 1.156], [-9.115, 0.008, 1.156], [-6.076, 5.143, 1.445], [-3.038, 5.143, 1.445], [0.0, 5.143, 1.445], [-9.115, 5.143, 1.445], [-6.076, 3.233, 1.775], [-3.038, 3.233, 1.775], [0.0, 3.233, 1.775], [-9.115, 3.233, 1.775], [-6.076, 1.343, 2.462], [-3.038, 1.343, 2.462], [0.0, 1.343, 2.462], [-9.115, 1.343, 2.462], [-7.596, 3.399, 3.178], [-4.557, 3.399, 3.178], [-1.519, 3.399, 3.178], [-10.634, 3.399, 3.178], [-7.596, 1.509, 3.866], [-4.557, 1.509, 3.866], [-1.519, 1.509, 3.866], [-10.634, 1.509, 3.866], [-6.076, 5.727, 4.196], [-3.038, 5.727, 4.196], [0.0, 5.727, 4.196], [-9.115, 5.727, 4.196], [-7.596, 4.734, 4.484], [-4.557, 4.734, 4.484], [-1.519, 4.734, 4.484], [-10.634, 4.734, 4.484], [-6.076, 1.864, 5.074], [-3.045, 1.876, 5.058], [-0.002, 1.872, 5.039], [-9.105, 1.877, 5.052], [-7.589, 4.29, 6.294], [-4.566, 4.311, 6.3], [-1.534, 4.273, 6.269], [-10.62, 4.262, 6.266], [-0.01, 1.373, 6.777], [-9.104, 1.407, 6.798], [-6.066, 1.416, 6.836], [-3.038, 1.422, 6.814], [-10.624, 0.421, 7.15], [-1.532, 0.398, 7.155], [-7.591, 0.446, 7.252], [-4.55, 0.437, 7.247], [0.003, 4.604, 7.366], [-6.08, 4.65, 7.419], [-9.122, 4.639, 7.403], [-3.032, 4.63, 7.406], [-0.006, 2.732, 8.063], [-9.085, 2.723, 8.159], [-3.063, 2.752, 8.154], [-6.068, 2.758, 8.188], [-10.593, 4.777, 8.817], [-7.59, 4.796, 8.888], [-1.538, 4.77, 8.825], [-4.554, 4.861, 8.924], [-10.659, 2.85, 9.386], [-4.569, 3.002, 9.526], [-7.594, 2.961, 9.578], [-1.48, 2.915, 9.581], [-10.657, 0.975, 9.873], [-1.479, 1.01, 9.873], [-7.567, 1.046, 10.14], [-4.519, 1.086, 10.099], [-7.618, 6.146, 10.111], [-1.454, 6.122, 10.017], [-10.635, 6.088, 10.13], [-4.51, 6.149, 10.243], [0.065, 3.245, 10.628], [-3.023, 3.176, 10.774], [-9.13, 3.057, 10.854], [-6.097, 3.254, 10.837], [-10.757, 3.535, 11.98], [-7.522, 5.964, 11.983], [-10.66, 5.506, 11.894], [-4.438, 5.612, 12.032], [-1.528, 5.92, 11.874], [-8.232, 1.755, 12.138], [-3.837, 1.702, 12.002], [-6.154, 4.538, 12.306], [-2.794, 4.417, 12.305], [-9.145, 5.897, 13.108], [0.016, 6.088, 13.094], [-3.58, 2.973, 13.471], [0.211, 2.016, 14.143], [-5.827, 4.55, 14.211], [-9.616, 3.378, 14.444], [-7.758, 1.738, 15.061], [-5.059, 2.89, 14.861], [-4.528, 6.034, 14.086], [-2.251, 2.412, 14.826], [-7.009, 5.125, 15.6], [-3.455, 0.093, 15.184], [-1.043, 0.702, 16.688], [-0.198, 4.019, 15.937], [-9.696, 5.042, 16.401], [-10.328, 1.46, 16.321], [-8.104, 3.018, 17.452], [-5.503, 4.045, 17.879], [-2.909, 4.728, 17.208], [-5.104, 6.787, 17.521], [-3.761, 1.795, 17.571], [-1.216, 2.808, 18.444], [-7.908, 5.577, 18.604], [-10.774, 3.785, 18.578], [-11.75, 0.845, 19.729], [-0.891, 5.699, 19.418], [-9.006, 1.78, 19.827]]}, "structure_relaxed_in_r2scan": {"lattice_angstrom": [[1.519, 6.128, 0.0], [-12.153, 0.0, 0.0], [5.56, 2.865, 35.022]], "species": ["Ga", "Mg", "Mg", "Mg", "Ga", "Ga", "O", "O", "Mg", "Mg", "Mg", "Mg", "Mg", "Mg", "Mg", "O", "O", "O", "O", "O", "O", "O", "O", "Ga", "O", "O", "Ga", "O", "Ga", "Ga", "O", "Ga", "Ga", "Ga", "Ga", "O", "O", "O", "O", "O", "O", "O", "O", "Ga", "Ga", "Ga", "Ga", "O", "O", "O", "O", "Ga", "Ga", "Ga", "Ga", "O", "O", "O", "O", "O", "O", "O", "O", "Ga", "Ga", "Ga", "Ga", "O", "O", "O", "O", "Ga", "Ga", "Ga", "Ga", "O", "O", "O", "O", "O", "O", "O", "O", "Ga", "Ga", "Ga", "Ga", "O", "O", "O", "O", "Ga", "Ga", "Ga", "Ga", "O", "O", "O", "O", "O", "O", "O", "O", "Ga", "Ga", "Ga", "Ga", "O", "O", "O", "O", "Ga", "Ga", "Ga", "Ga", "O", "O", "O", "O", "O", "O", "O", "O", "Ga", "Ga", "Ga", "Ga", "O", "O", "O", "O", "Ga", "Ga", "Ga", "Ga", "O", "O", "O", "O", "O", "O", "O", "O", "Ga", "Ga", "Ga", "Ga", "O", "O", "O", "O", "Ga", "Ga", "Ga", "Ga", "O", "O", "O", "O", "O", "O", "O", "O", "Ga", "Ga", "Ga", "Ga", "O", "O", "O", "O", "Ga", "Ga", "Ga", "Ga", "O", "O", "O", "O", "Mg", "O", "O", "O", "O", "Mg", "Mg", "Mg", "Mg", "Mg", "Mg", "O", "Ga", "O", "Ga", "Ga", "Mg", "Mg", "Ga", "Mg", "Ga", "Mg", "Mg", "Ga", "Mg", "Mg", "Ga", "Mg", "Mg", "Mg", "Ga", "Mg", "Mg", "Mg", "Mg", "Ga"], "cartesian_positions_angstrom": [[-8.892, 3.741, -15.367], [0.852, 2.973, -14.595], [0.102, 0.092, -14.836], [-8.818, 0.813, -14.932], [-5.728, 0.457, -14.24], [-3.207, 1.381, -14.167], [-11.814, 1.487, -13.349], [-9.187, 0.18, -13.152], [-3.077, 4.978, -12.296], [-8.917, 4.862, -12.474], [-1.313, 1.833, -12.346], [-6.119, 5.352, -12.335], [-0.003, 4.936, -12.315], [-5.971, 2.425, -12.388], [-10.184, 1.561, -12.18], [-7.414, 3.761, -11.883], [-4.673, 3.893, -11.848], [-1.512, 3.791, -11.785], [-10.555, 3.784, -11.893], [-1.482, 0.228, -10.878], [-4.529, -0.018, -10.675], [-10.619, 0.093, -10.78], [-7.566, 0.095, -10.62], [-7.596, 3.281, -10.125], [-9.153, 2.275, -10.07], [-6.036, 2.268, -10.067], [-4.539, 3.371, -10.095], [0.012, 2.328, -9.975], [-1.525, 3.359, -9.989], [-10.63, 3.386, -10.087], [-3.036, 2.334, -9.88], [-3.026, 0.425, -9.629], [0.031, 0.418, -9.614], [-9.094, 0.358, -9.554], [-6.036, 0.371, -9.562], [-1.468, 4.715, -8.781], [-7.618, 4.61, -8.825], [-10.643, 4.705, -8.832], [-4.549, 4.644, -8.761], [-1.497, 0.63, -8.168], [-10.618, 0.598, -8.144], [-4.566, 0.616, -8.109], [-7.616, 0.597, -8.089], [-9.106, 4.854, -7.416], [0.005, 4.891, -7.403], [-6.072, 4.856, -7.405], [-3.038, 4.89, -7.386], [0.007, 2.945, -7.149], [-6.081, 2.929, -7.149], [-9.124, 2.927, -7.166], [-3.024, 2.957, -7.106], [-4.55, 1.956, -6.816], [-1.512, 1.943, -6.824], [-10.637, 1.93, -6.826], [-7.601, 1.938, -6.809], [-4.562, 5.219, -6.243], [-1.509, 5.236, -6.248], [-10.626, 5.212, -6.264], [-7.6, 5.193, -6.261], [-7.599, 1.506, -5.028], [-4.557, 1.508, -5.033], [-1.514, 1.499, -5.039], [-10.633, 1.501, -5.039], [-4.557, 4.751, -4.484], [-1.519, 4.751, -4.484], [-10.634, 4.751, -4.484], [-7.596, 4.751, -4.484], [-6.076, 3.757, -4.196], [-3.038, 3.757, -4.196], [0.0, 3.757, -4.196], [-9.115, 3.757, -4.196], [-6.076, 1.848, -3.866], [-3.038, 1.848, -3.866], [0.0, 1.848, -3.866], [-9.115, 1.848, -3.866], [-4.557, 6.085, -3.178], [-1.519, 6.085, -3.178], [-10.634, 6.085, -3.178], [-7.596, 6.085, -3.178], [-7.596, 2.013, -2.462], [-4.557, 2.013, -2.462], [-1.519, 2.013, -2.462], [-10.634, 2.013, -2.462], [-7.596, 0.123, -1.775], [-4.557, 0.123, -1.775], [-1.519, 0.123, -1.775], [-10.634, 0.123, -1.775], [-6.076, 4.341, -1.445], [-3.038, 4.341, -1.445], [0.0, 4.341, -1.445], [-9.115, 4.341, -1.445], [-7.596, 3.348, -1.156], [-4.557, 3.348, -1.156], [-1.519, 3.348, -1.156], [-10.634, 3.348, -1.156], [-6.076, 0.476, -0.616], [-3.038, 0.476, -0.616], [0.0, 0.476, -0.616], [-9.115, 0.476, -0.616], [-7.596, 2.88, 0.616], [-4.557, 2.88, 0.616], [-1.519, 2.88, 0.616], [-10.634, 2.88, 0.616], [-6.076, 0.008, 1.156], [-3.038, 0.008, 1.156], [0.0, 0.008, 1.156], [-9.115, 0.008, 1.156], [-6.076, 5.143, 1.445], [-3.038, 5.143, 1.445], [0.0, 5.143, 1.445], [-9.115, 5.143, 1.445], [-6.076, 3.233, 1.775], [-3.038, 3.233, 1.775], [0.0, 3.233, 1.775], [-9.115, 3.233, 1.775], [-6.076, 1.343, 2.462], [-3.038, 1.343, 2.462], [0.0, 1.343, 2.462], [-9.115, 1.343, 2.462], [-7.596, 3.399, 3.178], [-4.557, 3.399, 3.178], [-1.519, 3.399, 3.178], [-10.634, 3.399, 3.178], [-7.596, 1.509, 3.866], [-4.557, 1.509, 3.866], [-1.519, 1.509, 3.866], [-10.634, 1.509, 3.866], [-6.076, 5.727, 4.196], [-3.038, 5.727, 4.196], [0.0, 5.727, 4.196], [-9.115, 5.727, 4.196], [-7.596, 4.734, 4.484], [-4.557, 4.734, 4.484], [-1.519, 4.734, 4.484], [-10.634, 4.734, 4.484], [-6.076, 1.847, 5.052], [-3.044, 1.86, 5.035], [-0.001, 1.857, 5.016], [-9.106, 1.862, 5.028], [-7.583, 4.289, 6.277], [-4.562, 4.306, 6.282], [-1.53, 4.27, 6.254], [-10.617, 4.263, 6.249], [-0.007, 1.37, 6.78], [-9.103, 1.402, 6.796], [-6.066, 1.415, 6.84], [-3.036, 1.419, 6.817], [-10.62, 0.408, 7.08], [-1.531, 0.388, 7.088], [-7.588, 0.431, 7.195], [-4.55, 0.426, 7.189], [0.009, 4.597, 7.388], [-6.074, 4.635, 7.436], [-9.117, 4.633, 7.419], [-3.03, 4.618, 7.423], [0.007, 2.728, 8.037], [-9.083, 2.723, 8.123], [-3.062, 2.747, 8.133], [-6.064, 2.754, 8.164], [-10.597, 4.783, 8.796], [-7.597, 4.795, 8.862], [-1.532, 4.771, 8.805], [-4.54, 4.856, 8.894], [-10.639, 2.838, 9.401], [-4.568, 2.998, 9.56], [-7.598, 2.952, 9.601], [-1.476, 2.898, 9.597], [-10.661, 0.949, 9.824], [-1.47, 0.991, 9.821], [-7.567, 1.039, 10.116], [-4.522, 1.078, 10.095], [-7.619, 6.137, 10.125], [-1.45, 6.114, 10.031], [-10.634, 6.074, 10.166], [-4.516, 6.138, 10.259], [0.077, 3.252, 10.588], [-3.009, 3.15, 10.758], [-9.165, 3.032, 10.799], [-6.097, 3.286, 10.788], [-10.806, 3.518, 12.017], [-7.544, 5.936, 11.968], [-10.664, 5.492, 11.906], [-4.438, 5.556, 12.005], [-1.509, 5.886, 11.864], [-8.309, 1.741, 12.216], [-3.828, 1.643, 12.061], [-6.155, 4.508, 12.332], [-2.782, 4.384, 12.323], [-9.15, 5.923, 13.179], [0.007, 6.052, 13.164], [-3.647, 2.989, 13.431], [0.082, 2.092, 14.088], [-5.827, 4.5, 14.225], [-9.561, 3.356, 14.389], [-7.79, 1.643, 14.999], [-5.122, 2.81, 14.847], [-4.499, 5.958, 14.114], [-2.397, 2.705, 14.984], [-6.989, 5.166, 15.591], [-3.448, 0.185, 15.192], [-1.053, 0.775, 16.545], [-0.219, 4.094, 15.878], [-9.691, 5.073, 16.249], [-10.353, 1.503, 16.221], [-8.071, 3.015, 17.403], [-5.485, 4.151, 18.006], [-2.921, 4.685, 17.1], [-5.023, 6.82, 17.43], [-3.752, 1.823, 17.543], [-1.236, 2.774, 18.444], [-7.966, 5.649, 18.471], [-10.772, 3.77, 18.444], [-11.76, 0.821, 19.646], [-0.855, 5.633, 19.279], [-9.041, 1.861, 19.848]]}}, {"contact_face": "(121)", "contact_strains_percent": [7.0, -6.9], "area_angstrom2": 74.5, "formula": "Ga76Mg40O108", "electron_barrier_eV": -0.26, "hole_barrier_eV": 4.45, "interface_energy_J_per_m2": -1.82, "k_mesh": [4, 4, 1], "largest_force_eV_per_angstrom": 0.066, "relaxation_settled": true, "thickest_mixed_layer_angstrom": 1.2, "contact_atoms": 52, "contact_atoms_over_3.6_angstrom_from_the_semiconductors": 25, "structure_from_the_learned_potential": {"lattice_angstrom": [[4.557, 6.128, 0.0], [-7.596, 6.128, 0.0], [-2.088, 1.936, 37.938]], "species": ["Ga", "Ga", "Mg", "Mg", "Ga", "Ga", "O", "O", "Mg", "Mg", "Mg", "Mg", "Mg", "Mg", "Mg", "Mg", "O", "O", "O", "O", "O", "O", "O", "O", "Ga", "Ga", "Ga", "O", "Ga", "O", "O", "O", "Ga", "Ga", "Ga", "Ga", "O", "O", "O", "O", "O", "O", "O", "O", "Ga", "Ga", "Ga", "Ga", "O", "O", "O", "O", "Ga", "Ga", "Ga", "Ga", "O", "O", "O", "O", "O", "O", "O", "O", "Ga", "Ga", "Ga", "Ga", "O", "O", "O", "O", "Ga", "Ga", "Ga", "Ga", "O", "O", "O", "O", "O", "O", "O", "O", "Ga", "Ga", "Ga", "Ga", "O", "O", "O", "O", "Ga", "Ga", "Ga", "Ga", "O", "O", "O", "O", "O", "O", "O", "O", "Ga", "Ga", "Ga", "Ga", "O", "O", "O", "O", "Ga", "Ga", "Ga", "Ga", "O", "O", "O", "O", "O", "O", "O", "O", "Ga", "Ga", "Ga", "Ga", "O", "O", "O", "O", "Ga", "Ga", "Ga", "Ga", "O", "O", "O", "O", "O", "O", "O", "O", "Ga", "Ga", "Ga", "Ga", "O", "O", "O", "O", "Ga", "Ga", "Ga", "Ga", "O", "O", "O", "O", "O", "O", "O", "O", "Ga", "Ga", "Ga", "Ga", "O", "O", "O", "Ga", "Ga", "Ga", "O", "Ga", "O", "O", "O", "O", "Mg", "Mg", "O", "O", "O", "O", "Mg", "Mg", "Mg", "Mg", "O", "O", "Mg", "Mg", "Mg", "Mg", "Ga", "Ga", "Ga", "Ga", "Mg", "Mg", "Mg", "Mg", "Mg", "Mg", "Mg", "Mg", "Mg", "Mg", "Ga", "Ga", "Ga", "Ga", "Mg", "Mg", "Mg", "Mg", "Mg", "Mg", "Mg", "Mg", "Mg", "Mg"], "cartesian_positions_angstrom": [[-0.157, 4.987, -15.456], [-3.981, 3.48, -15.202], [1.599, 6.939, -14.791], [-4.695, 6.265, -14.806], [-0.035, 0.492, -14.524], [-1.554, 7.075, -14.45], [-4.542, 6.556, -12.914], [1.557, 6.654, -12.896], [0.065, 4.931, -12.445], [-3.138, 4.918, -12.386], [3.0, 4.979, -12.38], [-6.037, 4.887, -12.32], [-6.026, 7.706, -12.282], [0.065, 7.78, -12.241], [-1.52, 1.655, -12.235], [-3.093, 7.753, -12.245], [1.546, 3.654, -11.947], [-3.064, 9.824, -11.895], [-1.533, 3.73, -11.931], [-0.011, 9.786, -11.806], [-0.055, 6.24, -10.813], [-6.134, 6.242, -10.792], [3.1, 6.243, -10.79], [-2.99, 6.233, -10.798], [1.515, 3.336, -10.091], [-3.053, 9.488, -10.055], [-1.523, 3.395, -10.091], [-4.561, 8.396, -10.06], [-0.003, 9.427, -9.98], [-0.018, 2.308, -10.063], [1.543, 8.403, -10.034], [-1.545, 8.419, -9.97], [1.523, 6.506, -9.594], [-4.556, 6.507, -9.58], [-1.524, 6.516, -9.558], [-0.003, 0.405, -9.541], [1.521, 4.677, -8.872], [-4.56, 4.688, -8.826], [-1.524, 4.679, -8.823], [-3.04, 10.805, -8.817], [-6.076, 6.742, -8.168], [0.011, 6.737, -8.172], [-3.048, 6.736, -8.159], [3.034, 6.736, -8.162], [3.042, 4.866, -7.39], [-0.001, 4.862, -7.394], [-1.521, 10.994, -7.378], [-3.04, 4.872, -7.377], [-4.557, 9.059, -7.233], [-0.0, 2.929, -7.233], [-3.046, 2.933, -7.227], [-1.513, 9.058, -7.207], [-3.039, 8.073, -6.822], [-6.076, 8.075, -6.822], [-1.523, 1.948, -6.826], [0.002, 8.061, -6.816], [-3.039, 11.344, -6.271], [-4.56, 5.219, -6.271], [1.519, 5.199, -6.284], [-1.516, 5.213, -6.275], [0.001, 7.61, -5.061], [-1.521, 1.495, -5.068], [-3.04, 7.62, -5.065], [-6.077, 7.622, -5.066], [-3.038, 10.878, -4.484], [-4.557, 4.751, -4.484], [1.519, 4.751, -4.484], [-1.519, 4.751, -4.484], [0.0, 3.757, -4.196], [-4.557, 9.885, -4.196], [-3.038, 3.757, -4.196], [-1.519, 9.885, -4.196], [0.0, 1.848, -3.866], [-4.557, 7.976, -3.866], [1.519, 7.976, -3.866], [-1.519, 7.976, -3.866], [-3.038, 12.213, -3.178], [-4.557, 6.085, -3.178], [1.519, 6.085, -3.178], [-1.519, 6.085, -3.178], [0.0, 8.141, -2.462], [-1.519, 2.013, -2.462], [-3.038, 8.141, -2.462], [-6.076, 8.141, -2.462], [0.0, 6.251, -1.775], [3.038, 6.251, -1.775], [-3.038, 6.251, -1.775], [-6.076, 6.251, -1.775], [0.0, 4.341, -1.445], [3.038, 4.341, -1.445], [-3.038, 4.341, -1.445], [-1.519, 10.469, -1.445], [0.0, 9.476, -1.156], [-1.519, 3.348, -1.156], [-3.038, 9.476, -1.156], [1.519, 3.348, -1.156], [0.0, 0.476, -0.616], [-4.557, 6.604, -0.616], [1.519, 6.604, -0.616], [-1.519, 6.604, -0.616], [0.0, 9.008, 0.616], [-1.519, 2.88, 0.616], [-3.038, 9.008, 0.616], [1.519, 2.88, 0.616], [0.0, 0.008, 1.156], [-4.557, 6.136, 1.156], [1.519, 6.136, 1.156], [-1.519, 6.136, 1.156], [0.0, 5.143, 1.445], [3.038, 5.143, 1.445], [-3.038, 5.143, 1.445], [-6.076, 5.143, 1.445], [0.0, 3.233, 1.775], [-4.557, 9.361, 1.775], [-3.038, 3.233, 1.775], [-1.519, 9.361, 1.775], [0.0, 1.343, 2.462], [-4.557, 7.471, 2.462], [1.519, 7.471, 2.462], [-1.519, 7.471, 2.462], [0.0, 9.527, 3.178], [-1.519, 3.399, 3.178], [-3.038, 9.527, 3.178], [1.519, 3.399, 3.178], [0.0, 7.636, 3.866], [-1.519, 1.509, 3.866], [-3.038, 7.636, 3.866], [-6.076, 7.636, 3.866], [0.0, 5.727, 4.196], [3.038, 5.727, 4.196], [-3.038, 5.727, 4.196], [-6.076, 5.727, 4.196], [-4.557, 4.734, 4.484], [-1.519, 4.734, 4.484], [-3.038, 10.861, 4.484], [1.519, 4.734, 4.484], [0.002, 1.881, 5.033], [-4.559, 7.993, 5.06], [1.518, 8.008, 5.046], [-1.516, 7.992, 5.08], [-4.562, 4.302, 6.298], [-1.535, 4.316, 6.286], [-3.018, 10.393, 6.289], [1.518, 4.285, 6.271], [0.004, 1.349, 6.754], [1.518, 7.532, 6.789], [-4.555, 7.53, 6.813], [-1.515, 7.575, 6.855], [3.033, 6.52, 7.126], [-6.074, 6.535, 7.207], [-3.029, 6.584, 7.235], [0.001, 6.584, 7.256], [-0.01, 4.659, 7.364], [-3.044, 4.663, 7.418], [3.055, 4.603, 7.389], [-1.518, 10.747, 7.438], [-0.005, 2.726, 8.036], [-3.044, 2.751, 8.107], [-4.567, 8.863, 8.145], [-1.488, 8.891, 8.234], [-4.492, 4.844, 8.895], [1.482, 4.784, 8.8], [-1.485, 4.786, 8.894], [-3.052, 10.909, 8.905], [-1.512, 2.829, 9.33], [1.49, 2.931, 9.372], [-0.015, 9.132, 9.618], [-2.975, 9.092, 9.734], [3.02, 7.09, 9.787], [-6.058, 7.156, 9.958], [-2.914, 7.158, 10.084], [-4.474, 6.184, 10.147], [-3.052, 12.281, 10.139], [1.526, 6.08, 10.059], [0.014, 7.177, 10.203], [-1.454, 6.048, 10.246], [0.007, 3.032, 10.663], [-3.023, 3.102, 10.746], [-4.614, 9.291, 10.784], [-1.457, 9.571, 10.872], [-5.9, 8.043, 11.832], [-1.475, 3.408, 11.872], [-4.695, 6.152, 12.019], [-3.066, 11.93, 11.992], [-1.43, 5.356, 12.012], [1.61, 5.822, 11.897], [0.967, 7.763, 12.112], [2.97, 4.388, 12.336], [-1.436, 10.792, 12.458], [-2.983, 6.099, 13.043], [1.406, 3.33, 13.172], [-1.991, 2.125, 13.16], [3.827, 6.84, 13.622], [0.317, 5.046, 13.143], [-2.789, 2.597, 14.86], [-5.694, 9.118, 15.007], [-0.327, 6.986, 15.006], [-3.838, 5.087, 15.302], [-3.158, 10.269, 15.033], [-0.422, 2.055, 16.107], [2.548, 5.904, 16.346], [-1.181, 4.728, 16.184], [-3.112, 7.538, 16.08], [-0.816, 9.327, 16.337], [-6.181, 6.235, 16.404], [0.987, 3.421, 17.93], [0.093, 6.717, 17.865], [-2.241, 2.497, 18.136], [-3.75, 5.192, 18.077], [-3.352, 10.023, 17.998], [-4.706, 7.749, 18.657], [2.761, 6.059, 19.301], [-1.008, 4.686, 19.464], [-0.491, 9.22, 19.195], [-2.205, 7.126, 19.679], [-6.634, 6.128, 19.74], [-0.982, 2.279, 20.791], [1.702, 3.894, 20.721], [0.631, 7.114, 20.931], [-3.487, 4.462, 21.226], [-4.617, 7.358, 21.43], [-2.559, 9.649, 21.049], [3.237, 5.805, 22.48], [-0.658, 4.803, 22.524]]}, "structure_relaxed_in_r2scan": {"lattice_angstrom": [[4.557, 6.128, 0.0], [-7.596, 6.128, 0.0], [-2.145, 1.976, 37.978]], "species": ["Ga", "Ga", "Mg", "Mg", "Ga", "Ga", "O", "O", "Mg", "Mg", "Mg", "Mg", "Mg", "Mg", "Mg", "Mg", "O", "O", "O", "O", "O", "O", "O", "O", "Ga", "Ga", "Ga", "O", "Ga", "O", "O", "O", "Ga", "Ga", "Ga", "Ga", "O", "O", "O", "O", "O", "O", "O", "O", "Ga", "Ga", "Ga", "Ga", "O", "O", "O", "O", "Ga", "Ga", "Ga", "Ga", "O", "O", "O", "O", "O", "O", "O", "O", "Ga", "Ga", "Ga", "Ga", "O", "O", "O", "O", "Ga", "Ga", "Ga", "Ga", "O", "O", "O", "O", "O", "O", "O", "O", "Ga", "Ga", "Ga", "Ga", "O", "O", "O", "O", "Ga", "Ga", "Ga", "Ga", "O", "O", "O", "O", "O", "O", "O", "O", "Ga", "Ga", "Ga", "Ga", "O", "O", "O", "O", "Ga", "Ga", "Ga", "Ga", "O", "O", "O", "O", "O", "O", "O", "O", "Ga", "Ga", "Ga", "Ga", "O", "O", "O", "O", "Ga", "Ga", "Ga", "Ga", "O", "O", "O", "O", "O", "O", "O", "O", "Ga", "Ga", "Ga", "Ga", "O", "O", "O", "O", "Ga", "Ga", "Ga", "Ga", "O", "O", "O", "O", "O", "O", "O", "O", "Ga", "Ga", "Ga", "Ga", "O", "O", "O", "Ga", "Ga", "Ga", "O", "Ga", "O", "O", "O", "O", "Mg", "Mg", "O", "O", "O", "O", "Mg", "Mg", "Mg", "Mg", "O", "O", "Mg", "Mg", "Mg", "Mg", "Ga", "Ga", "Ga", "Ga", "Mg", "Mg", "Mg", "Mg", "Mg", "Mg", "Mg", "Mg", "Mg", "Mg", "Ga", "Ga", "Ga", "Ga", "Mg", "Mg", "Mg", "Mg", "Mg", "Mg", "Mg", "Mg", "Mg", "Mg"], "cartesian_positions_angstrom": [[-0.246, 4.816, -15.299], [-4.06, 3.41, -15.098], [1.576, 6.78, -14.82], [-4.735, 6.248, -14.815], [-0.05, 0.439, -14.624], [-1.572, 7.051, -14.463], [-4.546, 6.528, -12.908], [1.568, 6.606, -12.888], [0.071, 4.954, -12.459], [-3.132, 4.926, -12.4], [2.995, 5.009, -12.389], [-6.021, 4.905, -12.35], [-6.056, 7.722, -12.378], [0.07, 7.82, -12.347], [-1.499, 1.7, -12.409], [-3.094, 7.776, -12.306], [1.55, 3.663, -11.917], [-3.063, 9.842, -11.877], [-1.532, 3.726, -11.911], [-0.002, 9.801, -11.774], [-0.04, 6.272, -10.802], [-6.122, 6.264, -10.784], [3.101, 6.276, -10.782], [-2.993, 6.256, -10.788], [1.528, 3.334, -10.088], [-3.045, 9.49, -10.056], [-1.52, 3.366, -10.09], [-4.549, 8.407, -10.007], [-0.002, 9.427, -9.975], [-0.002, 2.322, -9.974], [1.538, 8.414, -9.957], [-1.544, 8.431, -9.905], [1.53, 6.512, -9.633], [-4.553, 6.511, -9.611], [-1.517, 6.521, -9.574], [0.002, 0.416, -9.557], [1.529, 4.688, -8.856], [-4.559, 4.696, -8.807], [-1.522, 4.679, -8.818], [-3.036, 10.813, -8.804], [-6.077, 6.744, -8.142], [0.005, 6.733, -8.144], [-3.044, 6.734, -8.137], [3.042, 6.738, -8.136], [3.041, 4.883, -7.4], [-0.0, 4.877, -7.406], [-1.519, 11.011, -7.387], [-3.039, 4.885, -7.388], [-4.556, 9.076, -7.172], [0.001, 2.949, -7.161], [-3.046, 2.949, -7.156], [-1.513, 9.077, -7.14], [-3.037, 8.076, -6.826], [-6.075, 8.079, -6.823], [-1.522, 1.951, -6.826], [0.001, 8.062, -6.817], [-3.039, 11.35, -6.254], [-4.559, 5.228, -6.253], [1.519, 5.208, -6.266], [-1.516, 5.218, -6.258], [0.001, 7.625, -5.037], [-1.52, 1.508, -5.044], [-3.039, 7.635, -5.043], [-6.076, 7.636, -5.043], [-3.038, 10.878, -4.484], [-4.557, 4.751, -4.484], [1.519, 4.751, -4.484], [-1.519, 4.751, -4.484], [0.0, 3.757, -4.196], [-4.557, 9.885, -4.196], [-3.038, 3.757, -4.196], [-1.519, 9.885, -4.196], [0.0, 1.848, -3.866], [-4.557, 7.976, -3.866], [1.519, 7.976, -3.866], [-1.519, 7.976, -3.866], [-3.038, 12.213, -3.178], [-4.557, 6.085, -3.178], [1.519, 6.085, -3.178], [-1.519, 6.085, -3.178], [0.0, 8.141, -2.462], [-1.519, 2.013, -2.462], [-3.038, 8.141, -2.462], [-6.076, 8.141, -2.462], [0.0, 6.251, -1.775], [3.038, 6.251, -1.775], [-3.038, 6.251, -1.775], [-6.076, 6.251, -1.775], [0.0, 4.341, -1.445], [3.038, 4.341, -1.445], [-3.038, 4.341, -1.445], [-1.519, 10.469, -1.445], [0.0, 9.476, -1.156], [-1.519, 3.348, -1.156], [-3.038, 9.476, -1.156], [1.519, 3.348, -1.156], [0.0, 0.476, -0.616], [-4.557, 6.604, -0.616], [1.519, 6.604, -0.616], [-1.519, 6.604, -0.616], [0.0, 9.008, 0.616], [-1.519, 2.88, 0.616], [-3.038, 9.008, 0.616], [1.519, 2.88, 0.616], [0.0, 0.008, 1.156], [-4.557, 6.136, 1.156], [1.519, 6.136, 1.156], [-1.519, 6.136, 1.156], [0.0, 5.143, 1.445], [3.038, 5.143, 1.445], [-3.038, 5.143, 1.445], [-6.076, 5.143, 1.445], [0.0, 3.233, 1.775], [-4.557, 9.361, 1.775], [-3.038, 3.233, 1.775], [-1.519, 9.361, 1.775], [0.0, 1.343, 2.462], [-4.557, 7.471, 2.462], [1.519, 7.471, 2.462], [-1.519, 7.471, 2.462], [0.0, 9.527, 3.178], [-1.519, 3.399, 3.178], [-3.038, 9.527, 3.178], [1.519, 3.399, 3.178], [0.0, 7.636, 3.866], [-1.519, 1.509, 3.866], [-3.038, 7.636, 3.866], [-6.076, 7.636, 3.866], [0.0, 5.727, 4.196], [3.038, 5.727, 4.196], [-3.038, 5.727, 4.196], [-6.076, 5.727, 4.196], [-4.557, 4.734, 4.484], [-1.519, 4.734, 4.484], [-3.038, 10.861, 4.484], [1.519, 4.734, 4.484], [0.003, 1.861, 5.016], [-4.561, 7.982, 5.039], [1.519, 7.994, 5.025], [-1.515, 7.982, 5.058], [-4.558, 4.306, 6.284], [-1.53, 4.31, 6.264], [-3.016, 10.392, 6.277], [1.521, 4.285, 6.254], [0.005, 1.352, 6.764], [1.524, 7.531, 6.79], [-4.559, 7.539, 6.817], [-1.514, 7.58, 6.858], [3.036, 6.509, 7.072], [-6.071, 6.53, 7.169], [-3.029, 6.58, 7.17], [0.003, 6.575, 7.195], [-0.008, 4.647, 7.372], [-3.034, 4.662, 7.426], [3.058, 4.597, 7.408], [-1.515, 10.744, 7.454], [0.001, 2.731, 8.013], [-3.03, 2.752, 8.084], [-4.583, 8.869, 8.126], [-1.473, 8.894, 8.217], [-4.487, 4.847, 8.876], [1.494, 4.788, 8.781], [-1.489, 4.808, 8.846], [-3.036, 10.914, 8.897], [-1.506, 2.832, 9.339], [1.497, 2.936, 9.412], [-0.005, 9.133, 9.632], [-2.952, 9.1, 9.765], [3.043, 7.078, 9.746], [-6.042, 7.168, 9.978], [-2.905, 7.165, 10.035], [-4.458, 6.177, 10.155], [-3.035, 12.284, 10.173], [1.543, 6.085, 10.053], [0.026, 7.182, 10.167], [-1.445, 6.052, 10.244], [-0.02, 3.078, 10.606], [-2.989, 3.1, 10.719], [-4.594, 9.299, 10.776], [-1.434, 9.575, 10.869], [-5.764, 7.982, 11.907], [-1.438, 3.411, 11.895], [-4.646, 6.147, 12.01], [-3.046, 11.911, 12.001], [-1.415, 5.368, 11.987], [1.608, 5.813, 11.866], [0.979, 7.749, 12.11], [2.977, 4.405, 12.347], [-1.404, 10.778, 12.54], [-2.926, 6.094, 13.084], [1.417, 3.334, 13.128], [-1.98, 2.095, 13.127], [3.854, 6.845, 13.67], [0.35, 5.076, 13.2], [-2.808, 2.604, 14.813], [-5.737, 9.144, 14.99], [-0.306, 6.955, 15.034], [-3.933, 5.079, 15.258], [-3.176, 10.242, 15.042], [-0.44, 2.083, 16.063], [2.501, 5.924, 16.305], [-1.216, 4.723, 16.166], [-3.171, 7.543, 16.044], [-0.823, 9.298, 16.383], [-6.232, 6.242, 16.379], [0.981, 3.375, 17.931], [0.072, 6.692, 17.926], [-2.296, 2.51, 18.097], [-3.799, 5.208, 18.095], [-3.388, 9.996, 17.996], [-4.702, 7.753, 18.751], [2.748, 6.056, 19.26], [-1.058, 4.636, 19.418], [-0.513, 9.198, 19.227], [-2.219, 7.046, 19.842], [-6.652, 6.102, 19.712], [-0.963, 2.254, 20.757], [1.706, 3.866, 20.723], [0.666, 7.123, 20.968], [-3.564, 4.408, 21.27], [-4.698, 7.31, 21.492], [-2.616, 9.627, 21.058], [3.155, 5.825, 22.546], [-0.698, 4.793, 22.432]]}}, {"contact_face": "(121)", "contact_strains_percent": [7.0, -6.9], "area_angstrom2": 74.5, "formula": "Ga76Mg34O107", "electron_barrier_eV": -0.16, "hole_barrier_eV": 4.35, "interface_energy_J_per_m2": -1.73, "rough_electron_barriers_at_the_semiconductors_upper_and_lower_faces_from_the_field_in_its_middle_eV": [-0.26, -0.06], "k_mesh": [4, 4, 1], "largest_force_eV_per_angstrom": 0.077, "relaxation_settled": true, "thickest_mixed_layer_angstrom": 1.4, "contact_atoms": 46, "contact_atoms_over_3.6_angstrom_from_the_semiconductors": 21, "structure_from_the_learned_potential": {"lattice_angstrom": [[4.557, 6.128, 0.0], [-7.596, 6.128, 0.0], [-1.874, 5.439, 36.502]], "species": ["Ga", "Ga", "Ga", "Mg", "Ga", "Mg", "O", "O", "Mg", "Mg", "Mg", "Mg", "Mg", "Mg", "O", "O", "O", "O", "Mg", "O", "O", "O", "O", "Ga", "O", "Ga", "O", "Ga", "O", "Ga", "O", "Ga", "Ga", "Ga", "Ga", "O", "O", "O", "O", "O", "O", "O", "O", "Ga", "Ga", "Ga", "Ga", "O", "O", "O", "O", "Ga", "Ga", "Ga", "Ga", "O", "O", "O", "O", "O", "O", "O", "O", "Ga", "Ga", "Ga", "Ga", "O", "O", "O", "O", "Ga", "Ga", "Ga", "Ga", "O", "O", "O", "O", "O", "O", "O", "O", "Ga", "Ga", "Ga", "Ga", "O", "O", "O", "O", "Ga", "Ga", "Ga", "Ga", "O", "O", "O", "O", "O", "O", "O", "O", "Ga", "Ga", "Ga", "Ga", "O", "O", "O", "O", "Ga", "Ga", "Ga", "Ga", "O", "O", "O", "O", "O", "O", "O", "O", "Ga", "Ga", "Ga", "Ga", "O", "O", "O", "O", "Ga", "Ga", "Ga", "Ga", "O", "O", "O", "O", "O", "O", "O", "O", "Ga", "Ga", "Ga", "Ga", "O", "O", "O", "O", "Ga", "Ga", "Ga", "Ga", "O", "O", "O", "O", "O", "O", "O", "O", "Ga", "Ga", "Ga", "Ga", "O", "O", "O", "Ga", "O", "Ga", "Ga", "Ga", "O", "O", "O", "O", "O", "O", "O", "O", "Mg", "Mg", "Mg", "Mg", "Mg", "Mg", "Mg", "Mg", "O", "Ga", "Mg", "Ga", "Mg", "Ga", "Ga", "Mg", "Mg", "Mg", "Mg", "Mg", "Ga", "Ga", "Ga", "Ga", "Mg", "Mg", "Mg", "Mg", "Mg", "Mg", "Mg", "Mg", "Mg", "Mg"], "cartesian_positions_angstrom": [[0.025, 2.581, -15.932], [-1.941, 10.547, -15.991], [1.166, 6.574, -14.314], [-6.135, 6.816, -14.556], [-1.367, 6.938, -14.133], [-1.287, 2.105, -13.49], [-0.018, 0.549, -13.067], [-4.885, 6.826, -13.036], [0.055, 4.917, -12.375], [-3.349, 7.877, -12.376], [-3.04, 5.04, -12.409], [3.146, 5.215, -12.338], [-6.06, 5.048, -12.32], [0.322, 7.895, -12.053], [-1.5, 3.716, -12.083], [1.576, 3.742, -11.926], [-3.042, 9.896, -11.939], [-4.529, 3.82, -11.892], [-6.338, 7.719, -11.914], [0.02, 6.253, -10.855], [-3.032, 6.349, -10.875], [-6.097, 6.151, -10.642], [3.014, 6.122, -10.622], [-1.491, 3.252, -10.259], [0.095, 2.279, -10.132], [1.575, 3.463, -10.088], [-4.549, 8.447, -10.074], [-3.011, 9.515, -10.105], [1.471, 8.42, -10.142], [-0.003, 9.567, -10.04], [-1.482, 8.467, -10.014], [-1.522, 6.516, -9.643], [1.52, 6.53, -9.535], [-4.547, 6.564, -9.539], [-0.03, 0.373, -9.487], [-1.524, 4.622, -8.989], [-4.525, 4.724, -8.798], [1.495, 4.683, -8.777], [-3.038, 10.767, -8.778], [-0.014, 6.728, -8.194], [-3.01, 6.742, -8.193], [-6.075, 6.745, -8.122], [3.039, 6.753, -8.116], [-0.007, 4.846, -7.422], [-3.032, 4.851, -7.422], [-1.518, 10.997, -7.364], [3.038, 4.855, -7.362], [-3.05, 2.918, -7.251], [-0.004, 2.927, -7.226], [-4.555, 9.049, -7.206], [-1.509, 9.062, -7.197], [-0.003, 8.054, -6.83], [-3.029, 8.068, -6.83], [-6.08, 8.079, -6.803], [-1.524, 1.966, -6.804], [-3.039, 11.352, -6.26], [-4.541, 5.214, -6.271], [1.506, 5.209, -6.271], [-1.522, 5.181, -6.307], [0.0, 7.611, -5.066], [-1.522, 1.499, -5.055], [-3.035, 7.612, -5.068], [-6.08, 7.62, -5.051], [-3.038, 10.878, -4.484], [-4.557, 4.751, -4.484], [1.519, 4.751, -4.484], [-1.519, 4.751, -4.484], [-0.0, 3.757, -4.196], [-4.557, 9.885, -4.196], [-3.038, 3.757, -4.196], [-1.519, 9.885, -4.196], [-0.0, 1.848, -3.866], [-4.557, 7.976, -3.866], [1.519, 7.976, -3.866], [-1.519, 7.976, -3.866], [-3.038, 12.213, -3.178], [-4.557, 6.085, -3.178], [1.519, 6.085, -3.178], [-1.519, 6.085, -3.178], [-0.0, 8.141, -2.462], [-1.519, 2.013, -2.462], [-3.038, 8.141, -2.462], [-6.076, 8.141, -2.462], [0.0, 6.251, -1.775], [3.038, 6.251, -1.775], [-3.038, 6.251, -1.775], [-6.076, 6.251, -1.775], [0.0, 4.341, -1.445], [3.038, 4.341, -1.445], [-3.038, 4.341, -1.445], [-1.519, 10.469, -1.445], [0.0, 9.476, -1.156], [-1.519, 3.348, -1.156], [-3.038, 9.476, -1.156], [1.519, 3.348, -1.156], [-0.0, 0.476, -0.616], [-4.557, 6.604, -0.616], [1.519, 6.604, -0.616], [-1.519, 6.604, -0.616], [0.0, 9.008, 0.616], [-1.519, 2.88, 0.616], [-3.038, 9.008, 0.616], [1.519, 2.88, 0.616], [-0.0, 0.008, 1.156], [-4.557, 6.136, 1.156], [1.519, 6.136, 1.156], [-1.519, 6.136, 1.156], [0.0, 5.143, 1.445], [3.038, 5.143, 1.445], [-3.038, 5.143, 1.445], [-6.076, 5.143, 1.445], [0.0, 3.233, 1.775], [-4.557, 9.361, 1.775], [-3.038, 3.233, 1.775], [-1.519, 9.361, 1.775], [0.0, 1.343, 2.462], [-4.557, 7.471, 2.462], [1.519, 7.471, 2.462], [-1.519, 7.471, 2.462], [0.0, 9.527, 3.178], [-1.519, 3.399, 3.178], [-3.038, 9.527, 3.178], [1.519, 3.399, 3.178], [0.0, 7.636, 3.866], [-1.519, 1.509, 3.866], [-3.038, 7.636, 3.866], [-6.076, 7.636, 3.866], [0.0, 5.727, 4.196], [3.038, 5.727, 4.196], [-3.038, 5.727, 4.196], [-6.076, 5.727, 4.196], [-4.557, 4.734, 4.484], [-1.519, 4.734, 4.484], [-3.038, 10.861, 4.484], [1.519, 4.734, 4.484], [-0.001, 1.883, 5.051], [-4.558, 8.007, 5.054], [1.52, 8.005, 5.057], [-1.516, 8.01, 5.048], [-4.55, 4.295, 6.291], [-1.52, 4.288, 6.296], [-3.042, 10.412, 6.276], [1.511, 4.286, 6.293], [-0.002, 1.407, 6.79], [-1.515, 7.532, 6.791], [-4.557, 7.526, 6.797], [1.518, 7.535, 6.803], [0.0, 6.56, 7.191], [-3.034, 6.567, 7.191], [-6.081, 6.564, 7.195], [3.037, 6.567, 7.211], [3.039, 4.645, 7.397], [-1.519, 10.772, 7.396], [-0.007, 4.646, 7.425], [-3.035, 4.656, 7.426], [-1.518, 8.871, 8.126], [-4.555, 8.865, 8.142], [-0.011, 2.713, 8.166], [-3.036, 2.738, 8.159], [-3.046, 10.936, 8.815], [1.504, 4.786, 8.873], [-4.54, 4.808, 8.864], [-1.513, 4.795, 8.889], [1.532, 2.903, 9.467], [-3.033, 9.023, 9.454], [-0.004, 9.039, 9.472], [-1.534, 2.891, 9.485], [0.0, 7.166, 9.956], [-3.035, 7.16, 9.98], [-6.036, 7.17, 9.979], [-3.034, 12.32, 10.026], [2.984, 7.146, 10.042], [-1.512, 6.157, 10.168], [1.466, 6.094, 10.179], [-4.531, 6.118, 10.178], [-1.512, 9.439, 10.728], [-0.018, 3.201, 10.822], [-4.542, 9.403, 10.804], [-3.062, 3.254, 10.841], [-1.477, 5.633, 11.943], [1.45, 5.533, 11.972], [-3.005, 11.845, 11.81], [-4.535, 5.618, 11.993], [-2.998, 9.865, 12.027], [1.515, 3.503, 12.114], [-1.533, 3.652, 12.085], [-0.05, 9.716, 12.133], [3.016, 6.382, 12.758], [-2.99, 6.191, 13.106], [-6.068, 6.448, 12.912], [-0.014, 6.128, 13.277], [1.596, 2.183, 13.554], [-1.78, 8.513, 14.04], [0.02, 2.034, 14.84], [-2.936, 11.071, 14.791], [-4.584, 8.697, 14.953], [-1.811, 4.109, 14.828], [2.391, 6.346, 15.312], [-5.208, 5.758, 16.139], [-3.927, 2.507, 15.483], [-2.122, 6.601, 16.014], [0.507, 4.706, 16.243], [-3.564, 11.636, 17.477], [-6.379, 8.094, 17.435], [-2.029, 9.394, 16.475], [-3.382, 5.377, 18.119], [1.513, 6.876, 17.742], [-1.6, 3.145, 17.689], [-6.036, 10.38, 19.127], [-3.643, 8.235, 18.36], [-5.78, 6.111, 19.434], [-0.27, 9.137, 18.589], [-0.857, 6.098, 18.893], [1.385, 2.339, 21.487], [3.234, 7.212, 20.012], [-3.387, 10.21, 20.781], [-3.128, 5.081, 20.805]]}, "structure_relaxed_in_r2scan": {"lattice_angstrom": [[4.557, 6.128, 0.0], [-7.596, 6.128, 0.0], [-2.08, 5.365, 36.562]], "species": ["Ga", "Ga", "Ga", "Mg", "Ga", "Mg", "O", "O", "Mg", "Mg", "Mg", "Mg", "Mg", "Mg", "O", "O", "O", "O", "Mg", "O", "O", "O", "O", "Ga", "O", "Ga", "O", "Ga", "O", "Ga", "O", "Ga", "Ga", "Ga", "Ga", "O", "O", "O", "O", "O", "O", "O", "O", "Ga", "Ga", "Ga", "Ga", "O", "O", "O", "O", "Ga", "Ga", "Ga", "Ga", "O", "O", "O", "O", "O", "O", "O", "O", "Ga", "Ga", "Ga", "Ga", "O", "O", "O", "O", "Ga", "Ga", "Ga", "Ga", "O", "O", "O", "O", "O", "O", "O", "O", "Ga", "Ga", "Ga", "Ga", "O", "O", "O", "O", "Ga", "Ga", "Ga", "Ga", "O", "O", "O", "O", "O", "O", "O", "O", "Ga", "Ga", "Ga", "Ga", "O", "O", "O", "O", "Ga", "Ga", "Ga", "Ga", "O", "O", "O", "O", "O", "O", "O", "O", "Ga", "Ga", "Ga", "Ga", "O", "O", "O", "O", "Ga", "Ga", "Ga", "Ga", "O", "O", "O", "O", "O", "O", "O", "O", "Ga", "Ga", "Ga", "Ga", "O", "O", "O", "O", "Ga", "Ga", "Ga", "Ga", "O", "O", "O", "O", "O", "O", "O", "O", "Ga", "Ga", "Ga", "Ga", "O", "O", "O", "Ga", "O", "Ga", "Ga", "Ga", "O", "O", "O", "O", "O", "O", "O", "O", "Mg", "Mg", "Mg", "Mg", "Mg", "Mg", "Mg", "Mg", "O", "Ga", "Mg", "Ga", "Mg", "Ga", "Ga", "Mg", "Mg", "Mg", "Mg", "Mg", "Ga", "Ga", "Ga", "Ga", "Mg", "Mg", "Mg", "Mg", "Mg", "Mg", "Mg", "Mg", "Mg", "Mg"], "cartesian_positions_angstrom": [[0.151, 2.558, -15.896], [-1.92, 10.501, -15.87], [1.16, 6.571, -14.397], [-6.097, 6.795, -14.553], [-1.453, 6.955, -14.141], [-1.285, 2.11, -13.551], [-0.016, 0.552, -13.032], [-4.878, 6.826, -13.003], [0.06, 4.93, -12.446], [-3.328, 7.952, -12.534], [-3.052, 5.077, -12.446], [3.143, 5.249, -12.368], [-6.076, 5.057, -12.341], [0.218, 7.898, -12.142], [-1.497, 3.738, -12.062], [1.561, 3.74, -11.892], [-3.062, 9.914, -11.913], [-4.532, 3.836, -11.854], [-6.335, 7.734, -11.931], [0.02, 6.267, -10.841], [-3.049, 6.315, -10.816], [-6.102, 6.165, -10.633], [3.016, 6.105, -10.605], [-1.494, 3.272, -10.269], [0.078, 2.281, -10.089], [1.562, 3.456, -10.075], [-4.563, 8.452, -9.991], [-3.023, 9.497, -10.109], [1.487, 8.428, -10.086], [0.004, 9.555, -10.043], [-1.486, 8.465, -9.966], [-1.524, 6.517, -9.66], [1.512, 6.539, -9.567], [-4.541, 6.552, -9.566], [-0.032, 0.373, -9.501], [-1.512, 4.629, -8.946], [-4.537, 4.71, -8.775], [1.494, 4.689, -8.762], [-3.034, 10.76, -8.762], [-0.01, 6.732, -8.171], [-3.018, 6.738, -8.154], [-6.084, 6.739, -8.097], [3.041, 6.747, -8.096], [-0.01, 4.858, -7.434], [-3.032, 4.864, -7.429], [-1.52, 11.002, -7.377], [3.036, 4.867, -7.374], [-3.047, 2.932, -7.181], [-0.002, 2.939, -7.164], [-4.558, 9.064, -7.134], [-1.511, 9.069, -7.129], [-0.002, 8.055, -6.832], [-3.033, 8.067, -6.829], [-6.081, 8.076, -6.807], [-1.522, 1.962, -6.809], [-3.041, 11.354, -6.242], [-4.544, 5.216, -6.253], [1.505, 5.216, -6.253], [-1.519, 5.186, -6.285], [0.002, 7.624, -5.044], [-1.521, 1.51, -5.034], [-3.036, 7.626, -5.042], [-6.079, 7.632, -5.029], [-3.038, 10.878, -4.484], [-4.557, 4.751, -4.484], [1.519, 4.751, -4.484], [-1.519, 4.751, -4.484], [0.0, 3.757, -4.196], [-4.557, 9.885, -4.196], [-3.038, 3.757, -4.196], [-1.519, 9.885, -4.196], [0.0, 1.848, -3.866], [-4.557, 7.976, -3.866], [1.519, 7.976, -3.866], [-1.519, 7.976, -3.866], [-3.038, 12.213, -3.178], [-4.557, 6.085, -3.178], [1.519, 6.085, -3.178], [-1.519, 6.085, -3.178], [0.0, 8.141, -2.462], [-1.519, 2.013, -2.462], [-3.038, 8.141, -2.462], [-6.076, 8.141, -2.462], [0.0, 6.251, -1.775], [3.038, 6.251, -1.775], [-3.038, 6.251, -1.775], [-6.076, 6.251, -1.775], [0.0, 4.341, -1.445], [3.038, 4.341, -1.445], [-3.038, 4.341, -1.445], [-1.519, 10.469, -1.445], [0.0, 9.476, -1.156], [-1.519, 3.348, -1.156], [-3.038, 9.476, -1.156], [1.519, 3.348, -1.156], [0.0, 0.476, -0.616], [-4.557, 6.604, -0.616], [1.519, 6.604, -0.616], [-1.519, 6.604, -0.616], [0.0, 9.008, 0.616], [-1.519, 2.88, 0.616], [-3.038, 9.008, 0.616], [1.519, 2.88, 0.616], [0.0, 0.008, 1.156], [-4.557, 6.136, 1.156], [1.519, 6.136, 1.156], [-1.519, 6.136, 1.156], [0.0, 5.143, 1.445], [3.038, 5.143, 1.445], [-3.038, 5.143, 1.445], [-6.076, 5.143, 1.445], [0.0, 3.233, 1.775], [-4.557, 9.361, 1.775], [-3.038, 3.233, 1.775], [-1.519, 9.361, 1.775], [0.0, 1.343, 2.462], [-4.557, 7.471, 2.462], [1.519, 7.471, 2.462], [-1.519, 7.471, 2.462], [0.0, 9.527, 3.178], [-1.519, 3.399, 3.178], [-3.038, 9.527, 3.178], [1.519, 3.399, 3.178], [0.0, 7.636, 3.866], [-1.519, 1.509, 3.866], [-3.038, 7.636, 3.866], [-6.076, 7.636, 3.866], [0.0, 5.727, 4.196], [3.038, 5.727, 4.196], [-3.038, 5.727, 4.196], [-6.076, 5.727, 4.196], [-4.557, 4.734, 4.484], [-1.519, 4.734, 4.484], [-3.038, 10.861, 4.484], [1.519, 4.734, 4.484], [0.0, 1.875, 5.026], [-4.558, 7.996, 5.031], [1.52, 7.997, 5.033], [-1.518, 7.997, 5.027], [-4.55, 4.294, 6.273], [-1.516, 4.295, 6.278], [-3.037, 10.41, 6.261], [1.517, 4.291, 6.277], [0.001, 1.42, 6.792], [-1.514, 7.54, 6.794], [-4.555, 7.54, 6.801], [1.521, 7.545, 6.805], [0.004, 6.56, 7.133], [-3.034, 6.565, 7.132], [-6.078, 6.562, 7.131], [3.042, 6.564, 7.134], [3.042, 4.649, 7.411], [-1.515, 10.774, 7.41], [-0.001, 4.651, 7.438], [-3.032, 4.658, 7.432], [-1.513, 8.876, 8.107], [-4.549, 8.877, 8.123], [0.001, 2.734, 8.134], [-3.031, 2.753, 8.129], [-3.038, 10.946, 8.796], [1.516, 4.804, 8.853], [-4.537, 4.819, 8.84], [-1.511, 4.811, 8.862], [1.539, 2.912, 9.487], [-3.028, 9.032, 9.475], [0.006, 9.043, 9.482], [-1.525, 2.901, 9.495], [0.017, 7.165, 9.924], [-3.025, 7.158, 9.938], [-6.024, 7.162, 9.932], [-3.025, 12.322, 10.048], [3.003, 7.149, 9.944], [-1.498, 6.165, 10.181], [1.496, 6.111, 10.2], [-4.521, 6.121, 10.188], [-1.506, 9.437, 10.703], [0.004, 3.204, 10.784], [-4.536, 9.401, 10.783], [-3.047, 3.247, 10.805], [-1.453, 5.62, 11.924], [1.475, 5.535, 11.967], [-3.003, 11.828, 11.802], [-4.508, 5.587, 11.974], [-2.988, 9.832, 12.071], [1.514, 3.501, 12.144], [-1.518, 3.63, 12.112], [-0.033, 9.681, 12.162], [3.046, 6.225, 12.917], [-2.957, 6.127, 13.141], [-6.045, 6.386, 12.936], [0.009, 6.165, 13.297], [1.64, 2.135, 13.521], [-1.717, 8.48, 14.052], [0.162, 1.937, 14.9], [-3.036, 11.085, 14.799], [-4.478, 8.614, 14.865], [-1.7, 3.964, 14.784], [2.246, 6.765, 15.35], [-5.315, 5.838, 16.183], [-4.009, 2.825, 15.674], [-2.042, 6.567, 16.036], [0.624, 4.659, 16.278], [-3.68, 11.674, 17.502], [-6.26, 8.2, 17.498], [-2.089, 9.441, 16.492], [-3.363, 5.127, 17.953], [1.361, 6.833, 17.803], [-1.531, 2.969, 17.744], [-6.114, 10.364, 19.212], [-3.58, 8.162, 18.392], [-5.77, 6.104, 19.386], [-0.356, 9.051, 18.698], [-0.941, 6.004, 18.986], [1.266, 2.228, 21.486], [3.014, 7.093, 20.103], [-3.327, 10.207, 20.829], [-3.267, 5.053, 20.783]]}}], "notes_on_the_results": {"notes": ["in cells 1, 2 and 3 one or more of the contact's atoms have at least four O neighbours, as in their oxide, which the mixed layer's thickness can miss; the barrier is that of this reacted interface", "at electron barriers under 0.31 eV the Fermi level is inside r²SCAN's own conduction band, whose electrons may hold the barrier up", "in 1 of its 3 cells the two crystals have mixed, so the interface isn't abrupt: the barrier there is that of the mixed layer found, and not of the contact's own crystal and face, and the interface energy includes the heat of that reaction, as far as this thin cell and short search let it go", "the search could add or remove atoms at the chemical potentials given, as if from a reservoir, and the interface energy includes what that gained; had the two crystals been their only source, with pure elements left over, the same cells would give −1.54 J/m², or less if those elements reacted in turn", "in cells 1 and 3 the thin contact has sheared, changed its structure or lost its order, as most atoms in its middle have left its crystal's sites, and the interface energy includes what that gained", "the valence edge is the highest level on the k-mesh, without spin–orbit coupling, so the gap and the hole barrier may be a little over this method's converged values"]}, "run_times": ["structure search with the learned potential PET-MAD, 5 runs (213 to 224 atoms): 917 to 1,054 s each on 16 vCPUs (AMD EPYC).", "r²SCAN relaxation, 2 runs (215 to 224 atoms): 270 to 478 s each on 16 vCPUs (Intel Xeon).", "r²SCAN single point (215 atoms): 782 s on 16 vCPUs (Intel Xeon).", "r²SCAN single point (224 atoms): 600 s on 16 vCPUs (Intel Xeon).", "structure search with the learned potential PET-MAD, 2 runs (216 to 217 atoms): 1,488 to 1,492 s each on 16 vCPUs (AMD EPYC).", "r²SCAN relaxation of a contact's cell (217 atoms): 544 s on 16 vCPUs (AMD EPYC).", "r²SCAN single point of a contact's cell (217 atoms): 106 s on 32 vCPUs (AMD EPYC).", "r²SCAN single point of the bulk semiconductor in the DFT code (10 atoms): 6 s on 16 vCPUs (AMD EPYC).", "r²SCAN single points of the bulk references in the DFT code, 5 runs (2 to 14 atoms): 6 to 52 s each on 8 vCPUs (AMD EPYC, Intel Xeon)."]}